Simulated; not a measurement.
{"formula": "Rh2CrIn", "space_group": "Fm-3m", "property": "magnetic ground state among collinear orders", "method": {"name": "r²SCAN", "program": "dft", "known_error": "On metals of V to Ni other than oxides and halides in our tests, it told rightly whether a magnet has a net moment or is an antiferromagnet in 82 of 96, made strong magnets' net moments 14% too large on average, and gave moments to 13 of 22 that have no magnetic order. Its competing phases and elements may have used any of our builds. Put on one zero, their energies agreed within 0.13 meV per atom in nine of ten, but about one magnetic run in fifty ended in another state."}, "notes": ["The moments are spins alone, and a site's is that within a sphere whose radius is about 0.4 of its atom's shortest bond.", "r²SCAN puts the magnetic metals Cr, Fe and Co too low in energy beside many of their compounds, so one that has been made can seem unstable, most of all where that element is among its competing phases.", "Plain r²SCAN's moments in the antiferromagnetic metals that we tested were about right where the measured ones are large, but 1 to 2 μB too high where those are about 2 μB or less. Plain r²SCAN also gives moments, small or large, to many metals that have no magnetic order."], "caution": "Some of these results are doubtful; see the notes after them.", "values": {"magnetic_order": "antiferromagnetic", "kind_of_order_is_decided_in_this_method": true, "net_moment_μB_per_formula_unit": 0.0, "site_moments_μB": {"Cr": [3.16, -3.16]}, "list_of_orders": [{"order": "the ground state's order (spins opposed in half of the Cr–Cr pairs at 4.41 Å and all at 6.24 Å)", "energy_meV_per_magnetic_atom": -43}, {"order": "spins opposed in 2/3 of the Cr–Cr pairs at 4.41 Å and 1/3 at 6.24 Å", "energy_meV_per_magnetic_atom": -26}, {"order": "parallel spins", "energy_meV_per_magnetic_atom": 0}, {"order": "spins opposed in 2/3 of the Cr–Cr pairs at 4.41 Å and none at 6.24 Å", "energy_meV_per_magnetic_atom": 2.8}]}, "structure": {"cell": {"a": 6.242}, "sites": [["Rh", "8c", 0.25, 0.25, 0.25], ["Cr", "4a", 0, 0, 0], ["In", "4b", 0.5, 0.5, 0.5]], "relaxed_in": "r²SCAN", "starting_structure": "a calculated one from the Alexandria database"}, "ground_state": {"method": "r²SCAN", "program": "dft", "energy_above_hull_meV_per_atom": 17}, "notes_on_the_results": {"notes": ["By their coarse meshes of k-points, the list's energies can be several meV off.", "Spins are opposed in half of the Cr–Cr pairs at 4.41 Å and in all at 6.24 Å. The spins form alternating (111) layers, 3.6 Å apart.", "This is the lowest state found from four collinear starts. The list's distances and energies, per Cr, are from rougher runs with fewer k-points, on the structure relaxed from parallel spins. With the two compared states relaxed and with the full k-points, this state lies 43 meV per Cr below parallel spins."]}}